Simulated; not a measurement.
{"formula": "BaO", "space_group": "Fm-3m", "property": "the electronic and static permittivities, Born charges and optical vibrations at Γ", "method": {"name": "the dielectric response, starting from the crystal as relaxed in LDA", "program": "our DFT code", "run_in": "LDA", "as_run": ["Our DFT code calculated the response to a field and the vibrations at Γ by perturbation theory in LDA, for the relaxed crystal."], "by_quantity": ["birefringence: LDA, of the electrons alone, at long wavelengths; in size", "refractive index: LDA, of the electrons alone, at long wavelengths"], "in_general": "Perturbation theory gives the electronic permittivity and, except in most magnets, the Born charges. Where it can't take the ground state's functional, another stands in. Harmonic vibrations give the ions' part. Against measurements, r²SCAN's electronic permittivity was typically 5% off (HSE06's 2%), at worst 31% high or 66% low, and the top frequency 3%. Across 120 crystals, r²SCAN's static permittivity was typically 4% off below 20, and 21% above. Our DFT code gives the electrons' response and force constants. A repeat uses VASP. Our own scripts take slopes where runs give only forces or Berry phases, impose symmetry and sum rules, find the modes, and apply Gonze and Lee's formulas."}, "notes": ["Our DFT code calculated the response to a field and the vibrations at Γ by perturbation theory in LDA, for the relaxed crystal."], "values": {"electronic_permittivity": 4.28, "static_permittivity": 95.0, "refractive_index": 2.07, "birefringence": 0, "lowest_optical_vibration_at_Γ_in_cm⁻¹": 86, "highest_vibration_at_Γ_without_the_longitudinal_shift_in_cm⁻¹": 86, "highest_vibration_at_Γ_with_the_longitudinal_shift_in_cm⁻¹": 405}, "structure": {"cell": {"a": 5.434}, "sites": [["Ba", "4a", 0, 0, 0], ["O", "4b", 0.5, 0.5, 0.5]], "relaxed_in": "LDA", "starting_structure": "a measured one from the Crystallography Open Database"}, "notes_on_the_results": {"notes": ["Electronic permittivity ε∞, with the ions held: 4.28. Well below the gap and above the vibrations, the mean gives a refractive index of 2.070.", "Born charges in e, as means over directions: Ba +2.80, O −2.80.", "Static permittivity, with the ions free and the cell held: 95.0. The ions' part comes from the vibration at 86 cm⁻¹, whose kinetic energy is 90% O and 10% Ba.", "Optical vibrations at Γ, without the longitudinal shift, in cm⁻¹: 86* (×3). Those marked * are infrared-active. With the field that a long polar wave brings, the highest frequency in any direction is 405 cm⁻¹."]}, "run_times": {"this_calculation": ["Our DFT code, LDA DFPT Γ-point phonons, permittivity and Born charges with their ground state (2 atoms, 7×7×7 k-mesh, 8×8×8 k-mesh for the field's response in a reduced basis): 6 s on 4 vCPUs (Intel Xeon)."]}}